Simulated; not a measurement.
{"formula": "CuNb3O8", "space_group": "P2_1/c", "property": "surface energy and band edges", "of": {"face": "(0 0 1)", "termination": "O, with O at 1.26 Å beneath it as cut"}, "method": {"name": "r²SCAN on a slab, with HSE06 for the band edges that are marked so", "program": "dft", "known_error": "In our tests on ten faces, ionisation energies were on average 0.4 eV off in HSE06 and 0.8 in r²SCAN, and up to 1.1 and 1.7 too low (MgO), and seven faces' affinities 0.3 and 0.4 eV off on average, and up to 0.9 and 1.2; the surface energy is untested."}, "notes": ["The cut isn't flat, but goes round some atoms.", "The cut breaks 10.5 Cu–O (2.08 to 2.11 Å) and 5.3 Nb–O (2.14 Å) bonds per nm², for the two new faces together.", "The slab is bare and stoichiometric. A learned potential (PET-OMat) chose its cut and starting positions, from which r²SCAN relaxed it, with its middle held. A reconstruction may have been missed.", "The remaining notes are on the crystal's structure and ground state.", "r²SCAN binds monovalent Cu in oxides too weakly against divalent Cu and the metal, by about 0.1 eV for each Cu atom in our test against measurement. So it makes Cu₂O unstable against CuO and Cu, though the real one is stable.", "r²SCAN puts Cu's and Ag's filled d levels too high, so such a compound's gap is typically 0.8 to 1.5 eV too narrow, and can close."], "structure": {"cell": {"a": 7.523, "b": 5.047, "c": 15.314, "beta": 107.35}, "sites": [["Cu", "4e", 0.2409, 0.244, 0.0801], ["Nb", "4e", 0.0164, 0.7448, 0.1645], ["Nb", "4e", 0.2478, 0.7494, 0.4242], ["Nb", "4e", 0.4911, 0.2378, 0.3324], ["O", "4e", 0.0032, 0.0692, 0.0987], ["O", "4e", 0.0849, 0.581, 0.7844], ["O", "4e", 0.1475, 0.0734, 0.4527], ["O", "4e", 0.2349, 0.6025, 0.1549], ["O", "4e", 0.2782, 0.0781, 0.8452], ["O", "4e", 0.3507, 0.6028, 0.5387], ["O", "4e", 0.416, 0.0724, 0.2182], ["O", "4e", 0.4585, 0.5737, 0.8995]], "relaxed_in": "r²SCAN", "starting_structure": "a calculated one from the Materials Project", "slab": {"atoms": 96, "thickness_A": 29.2, "surface_cell": {"a": 5.05, "b": 7.52, "gamma": 90.0}}}, "values": {"surface_energy_J_per_m2": 0.73, "ionisation_energy_eV": 6.59, "electron_affinity_eV": 5.75, "ionisation_energy_hse06_eV": 7.35, "electron_affinity_hse06_eV": 5.57, "gap_at_face_eV": 0.85, "tensile_surface_stress_averaged_over_directions_N_per_m": -0.9, "outer_atoms_move_out_from_slab_middle_A": {"O": 0.09}}, "ground_state": {"method": "r²SCAN", "program": "dft", "energy_above_hull_meV_per_atom": 18, "magnetic_order": "none"}, "run_times": {"this_property": ["The learned potential PET-OMat, first guess at the structure, which DFT may not use (48 atoms): 13 s on 4 vCPUs (AMD EPYC).", "The learned potential PET-OMat, screening and relaxations of candidate slabs, 4 runs: from 3.3 min (at most 128 atoms, 1 face) to 16 min (at most 200 atoms, 10 faces) on 16 vCPUs, summing to 31 min.", "r²SCAN relaxation in a fixed cell, 6 runs (cell with vacuum): from 31 s (48 atoms, 15 k-points, 7 steps) to 4.2 min (144 atoms, 10 k-points, 7 steps) on 16 vCPUs (AMD EPYC), summing to 12 min.", "r²SCAN single point, 12 runs: from 13 s (48 atoms, 12 k-points, cell with vacuum) to 2.4 min (144 atoms, 12 k-points, cell with vacuum) on 16 vCPUs (AMD EPYC), summing to 11 min.", "r²SCAN single point with band energies, 5 runs: from 15 s (48 atoms, 32 k-points, bands at 1 k-point) to 4.0 min (144 atoms, 12 k-points, bands at 18 k-points, cell with vacuum) on 16 vCPUs (AMD EPYC), summing to 10 min.", "HSE06 single point with band energies (48 atoms, 32 k-points, bands at 2 k-points): 73 s on 32 vCPUs (AMD EPYC).", "HSE06 single point, 3 runs (cell with vacuum): from 1.9 min (48 atoms, 12 k-points) to 12 min (96 atoms, 8 k-points) on 16 vCPUs (AMD EPYC), summing to 18 min.", "Together these used 23 vCPU-hours.", "These runs were for 3 cuts of its faces together."]}}